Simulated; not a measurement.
{"formula": "NiRh2", "space_group": "P4/nmm", "property": "Bader charges", "method": {"name": "r²SCAN, with Bader's analysis of the density", "program": "our DFT code", "known_error": "In our tests on over 100 crystals, our DFT code's and VASP's mean charges of an element differed by 0.01 e in the median, and by about 0.3 e at most, in perchlorates, where our DFT code's match a calculation with all the electrons."}, "notes": ["Sites are numbered by element in the order of the structure's list, and are given only where an element's atoms differ by 0.05 e or more.", "A Bader charge is not an oxidation state: in a salt it's usually smaller, and in an alloy it also counts how the atoms share the space.", "Our own script averages the atoms' charges, and gives any maximum of the density on a bond between two like atoms of a non-metal or metalloid to those atoms.", "Electrons between the atoms, as in an electride, count as an atom's unless the density has a maximum there.", "The remaining notes are on the crystal's structure and ground state.", "r²SCAN can give a metal moments that are too large, or that the real one lacks, and can choose the wrong order."], "caution": "The crystal's structure or ground state is in some doubt; see the notes after the results.", "values": {"mean_charges_e": {"Ni": 0.1, "Rh": -0.05}, "charges_of_unlike_sites_e": {"Rh1": 0.0, "Rh2": -0.1}, "mean_basin_volumes_Å3": {"Ni": 10.8, "Rh": 13.8}}, "structure": {"origin_choice": 2, "cell": {"a": 2.657, "c": 10.873}, "sites": [["Ni", "2c", 0.25, 0.25, 0.0737], ["Rh", "2c", 0.25, 0.25, 0.4121], ["Rh", "2c", 0.25, 0.25, 0.7645]], "relaxed_in": "r²SCAN", "starting_structure": "a calculated one from the Alexandria database"}, "ground_state": {"method": "r²SCAN", "program": "our DFT code", "energy_above_hull_meV_per_atom": 34, "magnetic_order": "ferromagnetic", "kind_of_order_is_decided_in_this_method": false}, "notes_on_the_results": {"notes": ["The remaining notes are on the crystal's structure and ground state.", "The magnetic order is undecided, since the lowest states are too close to rank with confidence."]}, "run_times": {"this_property": ["Our DFT code, r²SCAN single point with Bader charges (6 atoms, 1,352 k-points, spin-polarised): 85 s on 4 vCPUs (Intel Xeon)."]}}